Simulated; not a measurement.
{"formula": "Ti2Ni2Pt", "space_group": "P4/mbm", "property": "plasma frequency and Fermi velocity", "method": {"name": "r²SCAN", "program": "The DFT code and BoltzTraP2 26.3.1", "known_error": "In our tests on 28 metals, its plasma frequencies missed the measured ones by 13% in the median and were mostly too high, most of all in the magnets Fe and FeSn, at 1.7 and 2.6 times the measured."}, "notes": ["BoltzTraP2 interpolated the bands from 2475 irreducible k-points. The sums over the Fermi surface are at 300 K, without spin–orbit coupling. The plasma frequency is Drude's, unscreened. All electrons are taken to have one mean free path λ, which isn't calculated. Correlations that make electrons heavier are left out."], "structure": {"cell": {"a": 6.779, "c": 2.911}, "sites": [["Ti", "4g", 0.1749, 0.6749, 0], ["Ni", "4h", 0.3746, 0.8746, 0.5], ["Pt", "2b", 0, 0, 0.5]], "relaxed_in": "r²SCAN", "starting_structure": "a calculated one from the Alexandria database"}, "values": {"plasma_frequency_eV": 3.36, "rms_fermi_velocity_1e5_m_per_s": 3.14, "resistivity_times_mean_free_path_1e-16_ohm_m2": 14.8, "lowest_plasma_frequency_eV": 2.31, "highest_plasma_frequency_eV": 4.81, "resistivity_times_mean_free_path_along_best_axis_1e-16_ohm_m2": 7.88, "resistivity_times_mean_free_path_along_worst_axis_1e-16_ohm_m2": 26.6}, "ground_state": {"method": "r²SCAN", "program": "dft", "energy_above_hull_meV_per_atom": 18, "magnetic_order": "none"}, "notes_on_the_results": {"notes": ["The plasma frequency is 2.31 eV in the ab plane and 4.81 along c, with a root mean square of 3.36. On their own k-mesh, these sums have 0.58 states per eV and atom at the Fermi level.", "The resistivity times λ is 26.6 × 10⁻¹⁶ Ω m² in the ab plane and 7.88 along c, with a harmonic mean of 14.8."]}, "run_times": {"this_property": ["r²SCAN single point with band energies (10 atoms, 350 k-points, bands at 72 k-points): 13 s on 4 vCPUs (AMD EPYC).", "r²SCAN single point with band energies, 10 runs (10 atoms, 350 k-points): from 10 s (bands at 160 k-points) to 25 s (bands at 996 k-points) on 16 vCPUs (AMD EPYC), summing to 2.6 min.", "BoltzTraP2, band interpolation and Boltzmann transport, 5 runs (10 atoms): from 3 s (8 bands, 72 irreducible k-points) to 53 s (9 bands, 2,475 irreducible k-points) on 4 vCPUs (AMD EPYC), summing to 76 s.", "Together these used 47 vCPU-minutes."]}}